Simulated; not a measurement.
{"material": "amorphous SiO₂/largely crystalline HfO₂ with an oxide layer of 75% Ga and 25% Sm", "family": "dipole layers between amorphous silica and largely crystalline hafnia", "design": {"dopant": "Ga", "codopant": "Sm", "share": 25}, "added_cations_1e14_per_cm2": {"Ga": 5.44, "Sm": 1.81}, "method": "Learned potentials made this structure. NEP89 quenched the two films, and PET-MAD relaxed them, and then, with every mass set to 25 u, melted the middle of the stack at 5000 K, held it at 3200 K for 4.5 ps, cooled it to 1400 K in 9 ps and then to 100 K, and relaxed it. r²SCAN in our DFT code at 500 eV (PAW, Γ point, dipole correction) then relaxed it for up to 12 steps, towards 0.12 eV/Å. Atoms tagged 0 stayed where the potentials put them, and those tagged 2 moved as one body. The undoped stacks' and crystalline oxides' values were calculated beforehand in our DFT code, with the same PAW files. A threshold shift is the vacuum step of a blank, which is the same stack with a layer of HfO₂, less this stack's. The learned potential is poor for open 4f shells, so it melted Y in place of Sm, and only the DFT relaxation tells the two apart. There Sm is trivalent, with its 4f electrons held in the core, so their levels are left out of the gap.", "check_against_measurements": "This method missed its check: for six elements, differences between mean shifts were 0.32 V off, where 0.25 was allowed and predicting no change gives 0.44. That supports a large change's direction, and not its size. The other quantities are unchecked. No measured shift was compared for Ga. No measured shift was compared for Sm.", "limits": "There is no silicon channel, gate metal or fixed charge, and the layer was put at the interface by hand. The potentials have no explicit long-range electrostatics. PET-MAD's energies favour large dipoles more than r²SCAN's do, so it probably exaggerates differences between layers. The slab's free faces can set its gap. The melt's height is fixed by an assumed volume for each oxide, which the added thickness mostly repeats.", "note": "This is one small glass. Its step scatters from glass to glass by 0.6 to 1.2 V, depending on the layer, so only the mean of many is a prediction. A state's shares are as our DFT code divides it among the atoms, and another division would give other shares.", "caution": "Some of these results are doubtful; see the notes after them.", "zero_of_the_shifts": "The blank only adds HfO₂ to HfO₂, which should shift nothing, yet its vacuum step lies 0.26 ± 0.05 V from that of the stack with no layer, for an unknown cause. So the zero of these shifts is unsure by about that much, and those from the blank were mostly more negative than the measured ones. This layer's mean shift is negative from the blank and positive from the stack with no layer, so the calculation doesn't show which way it moves a threshold.", "threshold_shift_of_all_cells_V": {"mean": -0.118, "standard_error": 0.086, "cells": 127, "mean_from_the_stack_with_no_layer": 0.145}, "r2SCAN": {"vacuum_step_hafnia_less_silica_eV": -2.638, "slab_gap_eV": 3.814, "highest_filled_state_shares": {"Si": 0.02, "O": 0.96, "Hf": 0.0, "Ga": 0.02, "Sm": 0.0}, "lowest_empty_state_shares": {"Si": 0.0, "O": 0.39, "Hf": 0.6, "Ga": 0.0, "Sm": 0.0}, "threshold_shift_V": 1.158, "largest_force_left_eV_per_angstrom": 0.153, "dopants": {"Ga": {"effective_coordination_number": 4.07, "oxygen_bond_angstrom": 1.87, "share_of_its_oxygens_on_Si": 0.5, "share_of_its_oxygens_on_Hf": 0.5}, "Sm": {"effective_coordination_number": 5.49, "oxygen_bond_angstrom": 2.314, "share_of_its_oxygens_on_Si": 0.1, "share_of_its_oxygens_on_Hf": 0.8}}, "Si_O_Si_bridges": 43, "oxygens_on_one_Si": 10, "O_O_bonds": 0}, "structure_from_the_learned_potentials": {"cell_angstrom": [10.5, 10.5, 29.0], "elements": "Si O Si O O O O O O Si O O Si O O O Si O O O Si O O O Si O O O O O Si O Si Si Si Si Si Si O O O O O Si Si O O O Si O O Si O Si Si O O Si O Si O O O O Si O O O O O Si O O Hf O O O O O O O O Hf Hf O Hf O O Hf O O O O O O O O O Hf Hf Hf Hf Hf Hf Hf O Hf O O O O O Hf Hf Hf Hf O O O Hf O O O Hf O O O Hf O O O O O Hf Hf O O O O Hf O Hf O O O O O O O Ga Ga O O O Ga Ga O O Sm Ga O Sm O Ga", "tags": "00101001100001000111111100000101000011100011011011010110011001000110111021122122111211212121211222121211122111121121221122221122221212211212122111111111111111111111", "positions_angstrom": [[4.132, 8.754, 6.026], [2.688, 8.373, 5.325], [7.593, 9.885, 12.368], [7.721, 10.191, 6.388], [7.637, 6.2, 12.348], [3.812, 10.216, 6.634], [1.936, 1.716, 6.145], [4.126, 3.102, 10.249], [5.104, 7.955, 14.858], [5.612, 3.394, 6.738], [0.353, 2.418, 8.235], [10.269, 0.332, 6.741], [8.254, 7.881, 8.562], [9.324, 2.694, 10.5], [8.756, 3.938, 7.997], [3.432, 5.638, 8.445], [9.342, 2.672, 8.828], [2.078, 1.824, 10.913], [4.916, 7.652, 17.696], [6.414, 1.84, 10.276], [5.749, 9.476, 14.939], [6.444, 4.388, 10.818], [6.475, 9.855, 11.194], [1.49, 6.089, 10.044], [0.407, 1.832, 6.696], [3.043, 1.366, 8.414], [9.001, 9.326, 8.545], [4.945, 4.82, 6.315], [0.233, 7.231, 5.646], [10.114, 6.556, 11.739], [9.237, 6.753, 6.085], [3.346, 7.949, 9.96], [8.638, 3.799, 6.37], [2.546, 6.866, 9.07], [3.883, 5.871, 6.89], [1.753, 7.31, 6.172], [1.16, 6.108, 11.644], [5.623, 0.731, 11.166], [1.854, 9.709, 11.204], [9.83, 2.774, 5.869], [2.514, 5.866, 5.994], [5.71, 3.415, 8.343], [0.011, 0.738, 11.889], [1.585, 0.637, 11.877], [7.04, 8.724, 6.169], [6.261, 4.383, 13.58], [8.649, 8.685, 12.185], [8.46, 1.379, 8.35], [5.717, 3.262, 9.94], [4.045, 8.855, 12.478], [4.424, 7.41, 6.915], [8.643, 7.175, 11.571], [5.634, 8.903, 5.364], [6.328, 5.239, 12.219], [9.378, 1.879, 11.962], [9.16, 6.843, 7.708], [8.917, 5.226, 5.657], [3.35, 1.717, 9.942], [8.123, 7.296, 10.035], [3.354, 1.25, 6.846], [6.888, 8.104, 7.69], [1.492, 4.799, 12.522], [7.098, 3.296, 6.073], [4.581, 2.198, 6.334], [8.854, 0.055, 7.5], [2.259, 0.741, 13.39], [8.426, 1.463, 16.136], [1.863, 7.658, 7.792], [6.781, 9.432, 16.235], [5.037, 6.165, 11.991], [2.899, 8.521, 11.407], [8.114, 7.74, 5.422], [9.087, 1.593, 23.621], [6.695, 1.713, 17.444], [5.546, 3.036, 18.576], [6.278, 1.591, 23.671], [9.088, 5.095, 23.619], [7.823, 8.628, 19.987], [1.348, 3.342, 21.86], [3.843, 8.592, 23.622], [5.142, 8.658, 19.914], [8.114, 0.915, 12.289], [3.992, 6.934, 19.547], [10.382, 10.34, 23.248], [10.316, 8.526, 19.797], [3.809, 6.93, 16.164], [3.838, 1.598, 23.617], [8.206, 5.028, 19.96], [7.715, 1.593, 22.148], [2.699, 3.368, 17.935], [3.879, 6.841, 21.662], [5.335, 0.217, 18.316], [9.094, 8.594, 23.622], [7.88, 3.448, 17.884], [7.479, 6.87, 18.133], [3.835, 5.096, 23.623], [6.277, 5.091, 23.672], [3.873, 3.349, 21.662], [6.541, 4.982, 18.053], [5.132, 6.842, 23.248], [9.286, 10.245, 19.518], [2.467, 5.093, 22.146], [9.077, 3.147, 19.524], [9.022, 6.927, 19.514], [6.462, 8.847, 18.368], [6.598, 3.342, 21.858], [10.385, 6.842, 23.244], [5.319, 5.169, 16.443], [7.862, 10.404, 18.102], [7.963, 1.569, 20.034], [0.889, 1.675, 16.118], [9.124, 3.341, 21.664], [1.347, 4.964, 17.603], [1.411, 1.771, 18.057], [7.715, 5.093, 22.148], [3.91, 3.54, 19.56], [9.127, 10.341, 21.664], [1.028, 5.093, 23.669], [9.681, 2.679, 13.368], [3.8, 10.268, 19.491], [1.028, 1.591, 23.675], [6.284, 8.594, 23.674], [6.601, 10.341, 21.856], [5.127, 3.343, 23.246], [1.451, 4.865, 15.703], [2.697, 5.14, 20.052], [6.603, 6.844, 21.861], [5.135, 10.341, 23.246], [1.351, 10.343, 21.86], [3.878, 10.339, 21.665], [2.955, 1.652, 19.932], [9.128, 6.844, 21.662], [10.172, 9.669, 17.437], [2.47, 8.594, 22.148], [2.464, 1.593, 22.149], [10.497, 1.354, 19.442], [0.155, 3.543, 18.342], [1.354, 6.844, 21.854], [2.299, 8.248, 16.035], [10.378, 3.341, 23.248], [5.234, 5.333, 19.523], [7.72, 8.593, 22.149], [1.034, 8.591, 23.671], [2.627, 8.547, 19.915], [10.485, 6.376, 18.224], [5.275, 1.403, 12.588], [4.46, 10.493, 15.019], [4.23, 0.425, 10.4], [9.973, 10.283, 14.792], [9.8, 1.704, 14.911], [4.347, 7.216, 13.229], [6.821, 9.701, 13.773], [3.62, 3.171, 14.384], [2.742, 6.452, 17.905], [2.337, 4.56, 14.1], [8.756, 10.124, 16.284], [2.375, 10.452, 17.946], [5.834, 2.363, 15.869], [1.624, 10.186, 15.333], [4.024, 1.398, 13.846], [2.117, 7.313, 12.229], [1.242, 8.327, 18.129], [3.541, 5.978, 14.385], [5.3, 3.885, 15.01]]}, "structure_after_r2SCAN": {"cell_angstrom": [10.5, 10.5, 29.0], "elements": "Si O Si O O O O O O Si O O Si O O O Si O O O Si O O O Si O O O O O Si O Si Si Si Si Si Si O O O O O Si Si O O O Si O O Si O Si Si O O Si O Si O O O O Si O O O O O Si O O Hf O O O O O O O O Hf Hf O Hf O O Hf O O O O O O O O O Hf Hf Hf Hf Hf Hf Hf O Hf O O O O O Hf Hf Hf Hf O O O Hf O O O Hf O O O Hf O O O O O Hf Hf O O O O Hf O Hf O O O O O O O Ga Ga O O O Ga Ga O O Sm Ga O Sm O Ga", "tags": "00101001100001000111111100000101000011100011011011010110011001000110111021122122111211212121211222121211122111121121221122221122221212211212122111111111111111111111", "positions_angstrom": [[4.132, 8.754, 6.026], [2.688, 8.373, 5.325], [7.438, 9.859, 12.308], [7.721, 10.191, 6.388], [7.624, 6.106, 12.335], [3.812, 10.216, 6.634], [1.936, 1.716, 6.145], [4.038, 3.157, 10.234], [4.824, 7.921, 14.742], [5.612, 3.394, 6.738], [0.353, 2.418, 8.235], [10.269, 0.332, 6.741], [8.254, 7.881, 8.562], [9.283, 2.693, 10.485], [8.756, 3.938, 7.997], [3.432, 5.638, 8.445], [9.342, 2.672, 8.828], [1.857, 1.924, 10.759], [4.388, 7.816, 17.488], [6.243, 1.774, 10.24], [5.51, 9.405, 14.808], [6.402, 4.313, 10.832], [6.272, 9.849, 11.191], [1.471, 6.063, 9.997], [0.407, 1.832, 6.696], [3.043, 1.366, 8.414], [9.001, 9.326, 8.545], [4.945, 4.82, 6.315], [0.233, 7.231, 5.646], [10.023, 6.666, 11.587], [9.237, 6.753, 6.085], [3.216, 8.037, 9.956], [8.638, 3.799, 6.37], [2.546, 6.866, 9.07], [3.883, 5.871, 6.89], [1.753, 7.31, 6.172], [1.034, 6.162, 11.553], [5.454, 0.753, 11.228], [1.64, 9.804, 11.264], [9.83, 2.774, 5.869], [2.514, 5.866, 5.994], [5.71, 3.415, 8.343], [0.028, 1.018, 12.238], [1.556, 0.804, 11.863], [7.04, 8.724, 6.169], [6.024, 4.484, 13.551], [8.472, 8.643, 12.182], [8.46, 1.379, 8.35], [5.638, 3.238, 9.924], [3.897, 8.905, 12.429], [4.424, 7.41, 6.915], [8.514, 7.16, 11.526], [5.634, 8.903, 5.364], [6.251, 5.251, 12.158], [9.23, 1.946, 11.956], [9.16, 6.843, 7.708], [8.917, 5.226, 5.657], [3.226, 1.796, 9.93], [7.979, 7.29, 10.01], [3.354, 1.25, 6.846], [6.888, 8.104, 7.69], [1.215, 4.849, 12.461], [7.098, 3.296, 6.073], [4.581, 2.198, 6.334], [8.854, 0.055, 7.5], [2.366, 0.886, 13.288], [7.809, 1.546, 15.944], [1.863, 7.658, 7.792], [6.53, 9.289, 16.11], [5.06, 6.273, 11.808], [2.723, 8.624, 11.381], [8.114, 7.74, 5.422], [8.517, 1.78, 23.404], [6.123, 1.861, 17.232], [5.049, 3.185, 18.418], [5.708, 1.778, 23.454], [8.518, 5.283, 23.402], [7.274, 8.806, 19.786], [0.778, 3.529, 21.643], [3.273, 8.779, 23.405], [4.604, 8.865, 19.722], [8.078, 0.824, 12.135], [3.497, 7.166, 19.334], [9.812, 10.527, 23.031], [9.77, 8.722, 19.647], [3.266, 7.022, 15.934], [3.268, 1.785, 23.4], [7.645, 5.198, 19.75], [7.145, 1.78, 21.932], [2.228, 3.502, 17.726], [3.309, 7.028, 21.446], [4.73, 0.374, 18.028], [8.524, 8.781, 23.405], [7.364, 3.59, 17.662], [6.961, 7.036, 17.982], [3.265, 5.283, 23.406], [5.707, 5.278, 23.456], [3.303, 3.536, 21.446], [6.066, 5.152, 17.96], [4.562, 7.029, 23.031], [8.688, 10.434, 19.3], [1.897, 5.28, 21.93], [8.552, 3.32, 19.304], [8.518, 7.12, 19.317], [5.937, 9.001, 18.169], [6.028, 3.53, 21.642], [9.815, 7.029, 23.027], [4.874, 5.296, 16.368], [7.184, 10.66, 17.987], [7.419, 1.782, 19.855], [0.32, 1.923, 15.956], [8.554, 3.528, 21.448], [0.964, 5.175, 17.586], [0.867, 1.974, 17.866], [7.145, 5.28, 21.931], [3.398, 3.709, 19.358], [8.557, 10.528, 21.447], [0.458, 5.28, 23.453], [9.162, 2.865, 13.302], [3.247, 10.467, 19.256], [0.458, 1.778, 23.458], [5.714, 8.781, 23.457], [6.031, 10.528, 21.639], [4.558, 3.53, 23.029], [1.446, 5.325, 15.686], [2.071, 5.274, 19.772], [6.033, 7.031, 21.645], [4.565, 10.528, 23.03], [0.781, 10.53, 21.643], [3.308, 10.526, 21.448], [2.393, 1.828, 19.736], [8.558, 7.031, 21.445], [9.449, 9.814, 17.351], [1.9, 8.781, 21.931], [1.894, 1.78, 21.932], [9.92, 1.538, 19.208], [-0.322, 3.755, 18.186], [0.784, 7.031, 21.637], [1.869, 8.419, 15.723], [9.808, 3.528, 23.031], [4.66, 5.495, 19.361], [7.15, 8.78, 21.932], [0.465, 8.778, 23.454], [2.094, 8.757, 19.715], [9.983, 6.524, 18.07], [5.273, 1.464, 12.656], [4.33, 10.482, 15.004], [3.99, 0.506, 10.575], [9.496, 10.453, 14.681], [9.238, 1.867, 14.812], [4.245, 7.223, 13.048], [6.666, 9.688, 13.726], [3.27, 3.295, 14.268], [2.239, 6.744, 17.763], [2.066, 4.672, 14.016], [8.215, 10.208, 16.04], [1.839, 10.664, 17.696], [5.232, 2.45, 15.585], [1.248, 10.43, 15.003], [4.118, 1.568, 14.019], [1.977, 7.361, 12.167], [0.7, 8.545, 17.877], [3.416, 5.969, 14.166], [4.851, 4.169, 14.863]]}, "notes_on_the_results": {"known_limit": "Where our DFT code holds a lanthanide's 4f shell in the core, it uses pslibrary's PAW files with an added f projector. That projector was set by agreement with VASP, so a repeat in VASP isn't wholly independent. "}, "run_times": ["melt and quench of 2 cells with the learned potential PET-MAD, 64 runs (164 atoms): 2,119 to 5,181 s each on 4 vCPUs (AMD EPYC, Intel Xeon).", "r²SCAN relaxation in our DFT code, 128 runs (164 atoms): 123 to 855 s each on 16 vCPUs (AMD EPYC, Intel Xeon).", "HSE06 single point in our DFT code, 4 runs (164 atoms): 440 to 937 s each on 16 vCPUs (AMD EPYC, Intel Xeon)."]}